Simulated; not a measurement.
{"formula": "ZnMoO4", "space_group": "P-1", "property": "surface energy and band edges", "of": {"face": "(0 1 0)", "terminations": ["half a plane of O, with ZnMoO (out of Zn2MoO2) at 1.44 Å, half a plane of O at 1.67 Å and 3 O at 2.77 Å beneath it as cut", "half a plane of O, with ZnO (out of Zn2MoO2) at 0.23 Å, Mo at 1.03 Å, O at 1.36 Å, half a plane of O at 1.68 Å and 2 O at 2.03 Å beneath it as cut"]}, "method": {"name": "r²SCAN on a slab, with HSE06 for the band edges that are marked so", "program": "dft", "known_error": "In our tests on ten faces, ionisation energies were on average 0.4 eV off in HSE06 and 0.8 in r²SCAN, and up to 1.1 and 1.7 too low (MgO), and seven faces' affinities 0.3 and 0.4 eV off on average, and up to 0.9 and 1.2; the surface energy is untested."}, "notes": ["The cut isn't flat, but goes round some atoms.", "The cut breaks 9.3 Zn–O (1.99 to 2.24 Å) bonds per nm², for the two new faces together.", "The slab's two sides differ, so its energy and stress are their means, and any pair of numbers is in the order of the terminations.", "The slab is bare and stoichiometric. A learned potential (PET-OMat) chose its cut and starting positions, from which r²SCAN relaxed it, with its middle held. A reconstruction may have been missed.", "The remaining notes are on the crystal's structure and ground state.", "In a wide-gap oxide of Ti, V, Nb, Ta, Mo or W, the gap in r²SCAN is typically 0 to 15% below the measured edge of absorption, by our tests."], "values": {"mean_surface_energy_J_per_m2": 0.41, "ionisation_energy_eV": [7.73, 7.86], "electron_affinity_eV": [3.83, 3.95], "ionisation_energy_hse06_eV": [8.59, 8.74], "electron_affinity_hse06_eV": [3.49, 3.63], "mean_tensile_surface_stress_averaged_over_directions_N_per_m": 0.9, "outer_atoms_move_out_from_slab_middle_A": [{"O": -0.19}, {"O": 0.01}]}, "structure": {"cell": {"a": 6.955, "b": 8.34, "c": 9.695, "alpha": 96.58, "beta": 107.02, "gamma": 101.71}, "sites": [["Zn", "2i", 0.0322, 0.1144, 0.2877], ["Zn", "2i", 0.2537, 0.6952, 0.9099], ["Zn", "2i", 0.4662, 0.3056, 0.512], ["Mo", "2i", 0.0226, 0.2964, 0.625], ["Mo", "2i", 0.3003, 0.3969, 0.1602], ["Mo", "2i", 0.4943, 0.0108, 0.2433], ["O", "2i", 0.0221, 0.123, 0.7141], ["O", "2i", 0.0487, 0.2681, 0.1432], ["O", "2i", 0.1425, 0.2723, 0.4837], ["O", "2i", 0.1523, 0.4805, 0.7531], ["O", "2i", 0.2347, 0.7005, 0.4612], ["O", "2i", 0.2546, 0.5619, 0.0725], ["O", "2i", 0.2643, 0.867, 0.7625], ["O", "2i", 0.3396, 0.9048, 0.0699], ["O", "2i", 0.3507, 0.1372, 0.3181], ["O", "2i", 0.441, 0.289, 0.0768], ["O", "2i", 0.4467, 0.4775, 0.3501], ["O", "2i", 0.4501, 0.135, 0.6465]], "relaxed_in": "r²SCAN", "starting_structure": "a measured one from the Crystallography Open Database", "slab": {"atoms": 108, "thickness_A": 24.1, "surface_cell": {"a": 6.95, "b": 9.7, "gamma": 73.0}}}, "ground_state": {"method": "r²SCAN", "program": "dft", "energy_above_hull_meV_per_atom": 0, "magnetic_order": "none"}, "notes_on_the_results": {"notes": ["Another cut of this face gives 0.53 J/m²."]}, "run_times": {"this_property": ["The learned potential PET-OMat, first guess at the structure, which DFT may not use (36 atoms): 10 s on 4 vCPUs (Intel Xeon).", "The learned potential PET-OMat, screening and relaxations of candidate slabs, 3 runs (at most 128 atoms): from 2.7 min (1 face) to 18 min (13 faces) on 16 vCPUs (AMD EPYC), summing to 25 min.", "r²SCAN relaxation in a fixed cell, 8 runs (6 k-points, cell with vacuum): from 2.8 min (72 atoms, 5 steps) to 12 min (108 atoms, 6 steps) on 16 vCPUs (AMD EPYC), summing to 47 min.", "r²SCAN single point, 16 runs: from 11 s (36 atoms, 24 k-points) to 3.1 min (108 atoms, 9 k-points, cell with vacuum) on 16 vCPUs (AMD EPYC), summing to 18 min.", "r²SCAN single point with band energies, 5 runs: from 13 s (36 atoms, 18 k-points, bands at 1 k-point) to 12 min (108 atoms, 9 k-points, bands at 17 k-points, cell with vacuum) on 16 vCPUs (AMD EPYC), summing to 29 min.", "r²SCAN single point with band energies (36 atoms, 12 k-points, bands at 1 k-point): 19 s on 4 vCPUs (AMD EPYC).", "HSE06 single point with band energies (36 atoms, 12 k-points, bands at 4 k-points): 5.3 min on 16 vCPUs (AMD EPYC).", "HSE06 single point, 2 runs (72 atoms, 4 k-points, cell with vacuum): 15 to 16 min each on 32 vCPUs (AMD EPYC).", "HSE06 single point, 2 runs (72 atoms, 4 k-points, cell with vacuum): 43 to 72 min each on 16 vCPUs (AMD EPYC).", "Together these used 80 vCPU-hours.", "These runs were for 4 cuts of its faces together."]}}